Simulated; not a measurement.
{"formula": "Ca2Al3Si4", "space_group": "Cmc2_1", "property": "optical response and colour of a metal", "method": {"name": "r²SCAN", "program": "dft", "known_error": "In our tests on 21 metals, its reflectance near 633 nm missed the measured one by 4 percentage points in the median, but by 19 to 28 in copper, TiN and AuAl₂, and in an earlier test by 38 in VN."}, "notes": ["The spectrum is that of independent particles, without local fields or spin–orbit coupling. The free electrons' damping isn't calculated, but taken as 0.1 eV. The transitions between bands are smeared by 0.1 eV, and their lifetimes, which would smooth peaks and dips, are left out.", "A reflectance is a flat surface's at normal incidence, and the colour is that of its mirror reflection in daylight. They and ε are means over polarisations. The film is free-standing and has that mean ε, and the sunlight is AM1.5G. The sphere is far smaller than the wavelength, and a value for a range is a mean over photon energy. The dip is the lowest clear local minimum from 390 to 750 nm, and its place is only rough.", "The lowest plasmon is taken as the first energy at which ε₁ rises through zero with an ε₂ under 2, or under 5 if that zero is sharp. The strongest peak of energy loss can lie far higher. Over 8 eV ε₁ often grazes zero, so the plasmon can be many eV wide, and another zero could have counted. Its energy hasn't been tested against measurement."], "values": {"unscreened_plasma_energy_of_free_electrons_eV": 3.85, "least_unscreened_plasma_energy_over_polarisations_eV": 2.52, "polarisation_of_plasmon_and_onset": "along a", "lowest_plasmon_eV": 15.11, "interband_onset_eV": null, "reflectance_percent": {"450 nm": 63, "550 nm": 64, "633 nm": 64, "650 nm": 64}, "permittivity_at_633_nm": {"ε1": -5.8, "ε2": 33}, "dip_in_reflectance": {"wavelength_nm": 400, "reflectance_percent": 62}, "interband_ε2": {"0.5 eV": 90, "0.75 eV": 59, "1 eV": 47, "1.25 eV": 41, "1.5 eV": 38, "2 eV": 32, "3 eV": 19, "5 eV": 6.5}, "plasmonic_quality_−ε1/ε2_at_633_nm": 0.18, "colour_CIELAB": {"L*": 84, "a*": -1, "b*": 0, "C*": 1}, "sunlight_absorbed_by_an_opaque_piece_percent": 34, "daylight_through_a_10_nm_film_percent": 13, "width_of_hyperbolic_range_eV": 0.0, "absorption_of_a_small_sphere_in_water_um2_per_um3": {"400 to 700 nm": 10, "700 to 1350 nm": 3.6}, "mean_interband_ε2_from_800_to_2500_nm": 51}, "structure": {"cell": {"a": 5.743, "b": 14.795, "c": 7.904}, "sites": [["Ca", "4a", 0, 0.1385, 0], ["Ca", "4a", 0, 0.352, 0.1853], ["Al", "4a", 0, 0.0701, 0.592], ["Al", "4a", 0, 0.2556, 0.5592], ["Al", "4a", 0, 0.4462, 0.5367], ["Si", "8b", 0.2155, 0.3119, 0.8295], ["Si", "8b", 0.2327, 0.0244, 0.3104]], "relaxed_in": "r²SCAN", "starting_structure": "a calculated one from the Materials Cloud three-dimensional crystals database, as copied in the data set Massive Atomic Diversity"}, "ground_state": {"method": "r²SCAN", "program": "dft", "energy_above_hull_meV_per_atom": 194, "magnetic_order": "none"}, "notes_on_the_results": {"notes": ["The free electrons' plasma energy is 3.85 eV (4.6 along a, 2.5 along b and 4.1 along c). The plasmon is given for light polarised along a, where the crystal conducts best. That polarisation's ε₁ first rises through zero at 1.49 eV, but with an ε₂ of 43 that is too damped to count as a plasmon. The lowest zero that is sharp, or has little loss, is the plasmon at 15.11 eV.", "For light polarised along a, the ε₂ of the transitions between bands is already over 1 at 0.3 eV, the lowest energy that is looked at, so no onset is given. A clear window, in which it stays under 1 just above the plasmon, is looked for only where the plasmon lies under 5 eV.", "At 633 nm, by axis, ε is −12 + 40i along a, −0.71 + 25i along b and −4.7 + 34i along c. Depending on the polarisation, it reflects 69% along a, 58% along b and 64% along c, a contrast of 12 points by the unrounded values.", "The absorption of a small sphere of it in water has no strong, clear peak between 0.5 and 5 eV, but rises to 60 μm² per μm³ by 5 eV. The sphere's plasmon needs ε₁ near −3.5 and a small ε₂.", "From 0.99 eV to 1.78 eV, ε₁ is negative for one polarisation and positive for another, and that is the widest of several such stretches. But to count as hyperbolic it has to be larger in size than ε₂ in both, and no such range is 0.05 eV wide. Within that stretch it comes nearest at 1.20 eV, where ε is −8.5 + 47i along a, −4.7 + 43i along b and 6.2 + 40i along c."]}, "run_times": {"this_property": ["r²SCAN single point with independent-particle optics (18 atoms, 192 k-points, 118 empty bands): 20 min on 16 vCPUs (AMD EPYC)."]}}